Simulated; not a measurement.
{"formula": "Cu2SnS3", "space_group": "Cc", "property": "the optical frequencies, with the atoms that move in each", "method": {"name": "lattice dynamics at Γ, starting from the crystal as relaxed in PBE", "program": "our DFT code", "run_in": "PBE", "as_run": ["Our DFT code calculated the vibrations at Γ by perturbation theory in PBE, for the relaxed crystal."], "in_general": "The harmonic frequencies at the zone centre of the primitive cell are calculated in the ground state's own method and magnetic order, for a metal or an insulator. They leave out the longitudinal shift, anharmonicity and the rest of the zone, so they can't show that a crystal is stable. Against 15 or more crystals' measurements, r²SCAN's and HSE06's highest frequency was typically 2 or 3% off, more if soft. Our DFT code gives the force constants, or VASP the forces on displaced atoms, from which our own scripts take them. The scripts impose the crystal's symmetry and the acoustic sum rule, and find the modes."}, "notes": ["Our DFT code calculated the vibrations at Γ by perturbation theory in PBE, for the relaxed crystal."], "values": {"lowest_optical_vibration_at_Γ_in_cm⁻¹": 56, "highest_vibration_at_Γ_without_the_longitudinal_shift_in_cm⁻¹": 330}, "structure": {"cell": {"a": 6.708, "b": 11.618, "c": 6.737, "beta": 109.7}, "sites": [["Cu", "4a", 0, 0.0815, 0], ["Cu", "4a", 0.0104, 0.2472, 0.4992], ["Sn", "4a", 0.0205, 0.4075, 0.0164], ["S", "4a", 0.37, 0.0921, 0.1152], ["S", "4a", 0.3757, 0.2615, 0.6357], ["S", "4a", 0.4079, 0.4156, 0.1359]], "relaxed_in": "PBE", "starting_structure": "a measured one from the Crystallography Open Database"}, "notes_on_the_results": {"notes": ["Optical vibrations at Γ in cm⁻¹, each with the element that has the largest share of its kinetic energy: 56 (49% Cu), 59 (50% Cu), 65 (78% Cu), 72 (61% Cu), 75 (49% Cu), 78 (64% Cu), 84 (62% Cu), 87 (67% Cu), 90 (53% Cu), 90 (57% Cu), 124 (72% Cu), 127 (49% Cu), 138 (82% Cu), 139 (90% Cu), 140 (78% Cu), 215 (80% S), 216 (81% S), 222 (73% S), 233 (78% S), 237 (81% S), 251 (94% S), 253 (84% S), 260 (95% S), 262 (90% S), 264 (90% S), 267 (93% S), 272 (89% S), 277 (87% S), 288 (98% S), 306 (86% S), 310 (88% S), 325 (81% S), 330 (82% S).", "Each element's frequency in cm⁻¹, if one of its atoms moved in every primitive cell, all in step, with the other atoms held, as a root mean square over sites and directions: Cu 121, Sn 151 and S 251. The root mean square of all the frequencies at Γ, with the three acoustic ones as zero, is 200 cm⁻¹."]}, "run_times": {"this_calculation": ["Our DFT code, PBE DFPT Γ-point phonons with their ground state (12 atoms, 448 k-points): 41 min on 16 vCPUs (Intel Xeon)."]}}